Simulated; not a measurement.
{"formula": "CdCr2S4", "space_group": "Fd-3m", "property": "sound speeds, the Debye temperature, and rough estimates of the thermal conductivity", "method": {"name": "Christoffel's equation for sound, starting from the crystal as relaxed in MS2", "program": "VASP 6.6.1", "run_in": "MS2", "by_quantity": ["Debye temperature, longitudinal speed of sound, transverse speed of sound: MS2, from the elastic constants"], "in_general": "The elastic constants, from strained cells in the ground state's own method, give the speeds and the Debye temperature. Cahill's model gives the conductivity of a glass, and Slack's formula a rough one for the crystal, with no scattering calculated and the anharmonicity guessed from Poisson's ratio. In our test on 51 measured crystals, with r²SCAN's elastic constants, Slack's was typically off by a factor of 2.6, either way. The ground state's own program gives the stresses. Our own scripts fit the elastic constants to them, and apply the published formulas."}, "values": {"longitudinal_sound_speed_of_a_polycrystal_in_km/s": 5.69, "shear_sound_speed_of_a_polycrystal_in_km/s": 2.86, "Debye_mean_of_the_sound_speeds_in_km/s": 3.18, "highest_sound_speed_in_any_direction_in_km/s": 6.0, "lowest_sound_speed_in_any_direction_in_km/s": 2.31, "acoustic_impedance_of_a_polycrystal_in_MRayl": 24.0, "Debye_temperature_from_the_elastic_constants_in_K": 353, "least_lattice_thermal_conductivity_at_300_K_by_Cahill's_model_in_W/(m_K)": 0.79, "lattice_thermal_conductivity_at_300_K_by_Slack's_formula_in_W/(m_K)": 2.6}, "structure": {"origin_choice": 2, "cell": {"a": 10.273}, "sites": [["Cd", "8a", 0.125, 0.125, 0.125], ["Cr", "16d", 0.5, 0.5, 0.5], ["S", "32e", 0.2651, 0.2651, 0.2651]], "relaxed_in": "MS2", "starting_structure": "a measured one from the Crystallography Open Database"}, "notes_on_the_results": {"notes": ["Sound, from the elastic constants by VASP's MS2: in a polycrystal 5.69 km/s lengthwise and 2.86 in shear, from a bulk modulus of 90.5 GPa, a shear modulus of 34.6 GPa and a density of 4.22 g/cm³. Its acoustic impedance is 24.0 MRayl.", "The three waves' speeds in km/s are 5.34, 3.30 and 3.30 along a. Over all directions they range from 2.31 to 6.00.", "Debye temperature: 353 K, from a mean speed of 3.18 km/s, which is over the single crystal's directions and weights the slowest waves most.", "Cahill's model gives 0.79 W/(m K) at 300 K for the conductivity that its lattice would have as a glass, which is roughly the least that it could have.", "Slack's formula gives 2.6 W/(m K) at 300 K, for 14 atoms in the primitive cell and a Grüneisen parameter of 1.98, which is only guessed from Poisson's ratio, 0.33. No scattering of phonons was calculated."]}, "run_times": {"this_calculation": ["The learned potential PET-OMat, finite-difference Hessian to precondition DFT's relaxation, 3 runs (14 atoms): 9 to 10 s each on 4 vCPUs (Intel Xeon), summing to 29 s.", "VASP, MS2 relaxation in a fixed cell for the elastic constants, 3 runs (14 atoms, 4×4×4 k-mesh, spin-polarised): from 11 min (2 steps) to 24 min (3 steps) on 16 vCPUs, summing to 52 min.", "Together these used 14 vCPU-hours."]}}